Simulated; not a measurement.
{"material": "amorphous B₅₄Si₄₆ oxide", "nominal_atomic_percent": {"B": 19.78, "O": 63.37, "Si": 16.85}, "how_its_cells_were_made": "The learned potential PET-MAD-S 1.6 cooled 6 melts of about 101 atoms (starting temperature 3800 to 4500 K) at 100 to 120 K/ps, with its pressure corrected to DFT's, to 45% of their starting temperature, and then to 300 K in a few ps. VASP, in r²SCAN+rVV10 without spin, then relaxed each glass's atoms and volume at 0 K. Springs kept the hot anions from pairing. So fast a quench leaves more disorder than a real glass has, and the composition may really crystallise or unmix.", "caution": "Some of these results are doubtful; see the notes after them.", "cell": "Number 1 of 6. One cell's values scatter about the glass's.", "atoms_in_the_cell": {"B": 20, "O": 64, "Si": 17}, "structure": {"method": "A learned potential's quench, last relaxed in r²SCAN+rVV10 by our DFT code.", "cubic_cell_side_angstrom": 11.442, "positions_angstrom": {"B": [[9.07, 9.24, 3.83], [2.18, 6.59, 11.34], [6.0, 5.38, 2.46], [7.19, 2.4, 4.05], [5.91, 5.28, 8.26], [0.83, 3.43, 7.45], [7.09, 6.53, 11.44], [0.25, 8.3, 11.08], [7.33, 4.26, 0.79], [8.99, 6.11, 5.82], [4.35, 10.42, 10.37], [4.93, 2.44, 3.38], [8.26, 2.41, 1.94], [8.95, 0.16, 7.49], [0.88, 6.78, 7.13], [2.1, 9.78, 11.0], [6.44, 2.96, 7.8], [3.74, 3.3, 10.38], [5.38, 0.17, 2.26], [10.72, 7.41, 4.28]], "O": [[8.71, 11.08, 6.27], [4.45, 4.46, 10.54], [1.95, 2.72, 7.75], [4.31, 2.19, 9.83], [8.66, 1.1, 1.93], [10.36, 1.22, 4.84], [0.16, 4.4, 11.08], [3.02, 7.11, 4.26], [8.05, 11.38, 8.48], [7.67, 5.28, 11.42], [5.14, 11.18, 9.56], [7.66, 1.32, 4.72], [7.09, 6.08, 2.95], [5.58, 4.04, 7.77], [10.12, 0.84, 7.71], [10.3, 8.65, 3.92], [4.22, 10.9, 2.3], [7.22, 5.63, 8.49], [7.66, 0.24, 11.12], [0.83, 9.44, 10.62], [10.37, 8.18, 11.36], [4.3, 8.23, 2.19], [10.86, 2.36, 9.73], [9.49, 4.58, 9.37], [2.46, 3.19, 10.83], [0.41, 4.38, 8.35], [8.98, 10.6, 3.81], [7.98, 3.04, 3.13], [1.48, 3.32, 1.81], [4.73, 5.73, 2.8], [7.94, 8.48, 3.74], [6.54, 10.95, 1.97], [10.08, 6.56, 5.13], [8.39, 9.37, 10.09], [5.4, 1.51, 2.47], [1.01, 0.49, 8.84], [4.89, 9.77, 0.01], [9.23, 5.24, 6.83], [1.9, 4.73, 4.0], [5.94, 1.69, 7.87], [2.99, 10.35, 10.13], [0.99, 7.2, 11.37], [2.45, 9.54, 0.87], [1.47, 6.14, 6.15], [3.65, 2.88, 3.38], [8.82, 9.9, 1.19], [8.1, 3.12, 0.79], [10.1, 11.35, 10.14], [7.8, 3.18, 7.82], [1.23, 0.72, 6.22], [7.83, 7.57, 0.43], [7.72, 6.47, 5.49], [0.5, 7.0, 3.82], [1.2, 2.2, 4.09], [6.21, 4.36, 1.59], [3.49, 0.66, 7.76], [4.93, 6.14, 8.66], [2.32, 5.49, 0.71], [0.36, 7.41, 8.03], [5.89, 2.87, 4.27], [0.09, 3.12, 6.33], [3.23, 6.93, 10.52], [5.58, 7.62, 4.43], [5.77, 6.7, 11.13]], "Si": [[10.91, 0.88, 9.14], [2.09, 3.28, 3.31], [3.99, 9.58, 1.37], [1.71, 6.22, 4.52], [1.57, 4.09, 0.4], [7.94, 11.27, 1.23], [8.47, 4.65, 8.13], [8.98, 0.37, 4.86], [4.71, 1.08, 8.74], [8.87, 8.72, 0.05], [0.33, 1.79, 5.38], [4.57, 6.05, 10.25], [4.38, 7.2, 3.42], [8.51, 10.97, 9.95], [1.95, 1.08, 7.64], [10.96, 3.96, 9.66], [7.11, 7.18, 4.16]]}}, "density": {"method": "The volume that VASP's r²SCAN+rVV10 gave after the learned potential's quench.", "known_error": "It was 4% from the measured density (root mean square) in 45 oxide glasses and dense films.", "g_per_cm3": 1.9}, "thermal_conductivity": {"method": "Calculated by the harmonic theory of Allen and Feldman, in r²SCAN+rVV10 without spin, by our plane-wave PAW DFT code. That relaxed the cell's atoms again at its volume, to 0.003 eV/Å, and found its force constants by perturbation theory, at 500 eV and Γ. They were interpolated to 4×4×4 wavevectors, with the long-ranged forces of the Born charges. A mode's diffusivity sums its couplings to the others by the heat flux, and we gave that sum's delta function a Gaussian's standard deviation of 1.8 meV, which is four spacings of the lower half of the modes. The modes have Bose–Einstein statistics, and the structure is frozen at every temperature. Anharmonicity, the long free paths of sound waves, any electrons' heat and a film's interfaces are left out.", "known_error": "It usually reads low, and it failed its check on films. For about 55 bulk oxide glasses at room temperature, it gave a median 0.8 of the measured value, and 0.65 to 1.1 for eight in ten. About a quarter of those were measured as diffusivities, which we multiplied by our own heat capacities. For 19 oxide and nitride films the median was 0.8 too, but that range was 0.5 to 1.6, and it predicted the changes between one laboratory's films no better than assuming none. In–Zn and In–Ga–Zn oxides read 0.45 to 0.75, and no oxide of Hf or Zr could be checked. Other temperatures are nearly unchecked, and the cold values can be much lower still, as Si₃N₄'s was at 100 K.", "at_300_k_w_per_m_k": 0.615, "along_x_y_and_z_at_300_k_w_per_m_k": [0.768, 0.6, 0.478], "by_temperature_w_per_m_k": {"100 K": 0.32, "150 K": 0.426, "200 K": 0.505, "250 K": 0.566, "300 K": 0.615, "400 K": 0.689, "500 K": 0.74, "600 K": 0.777}}, "dielectric_response": {"method": "Perturbation theory in r²SCAN+rVV10 by our DFT code, on a shifted 2×2×2 mesh, with the ions' part from the harmonic modes at Γ. One soft mode can dominate that part in a cell.", "known_error": "These weren't themselves checked against measurements. In 356 oxide cells both constants were a median 2% above those of a method in VASP, whose static constant erred by about 25% against measured oxides. That one was 1.6 to 1.8 times too high for five of nine films with much La or Zr, and only 0.4 to 0.6 of the four highest measured constants, those of Nb₂O₅, SrTa₂O₆, LaLuO₃ and a bismuth borate.", "electronic_dielectric_constant": 2.04, "static_dielectric_constant": 3.35, "mean_born_charges_e": {"B": 2.13, "O": -1.52, "Si": 3.21}}, "notes_on_the_results": {"caution": ["In this cell, as last relaxed in r²SCAN+rVV10 by our DFT code, boron has only two neighbours within 2 Å at 1 of 20 sites. The learned potential's fast quench often leaves such atoms, which a real glass needn't have. In r²SCAN+rVV10, cells with them typically have a harmonic mode at 1,800 to 2,100 cm⁻¹, which cells without them lack."]}, "run_times": ["r²SCAN+rVV10 relaxation, perturbation theory with a field and Allen–Feldman sums in our DFT code (101 atoms): 468 s on 16 vCPUs (AMD EPYC)."]}